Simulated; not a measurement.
{"formula": "LaPuPd2As2O2", "space_group": "P4mm", "property": "electric field gradients and quadrupole couplings", "method": {"name": "r²SCAN", "program": "dft", "known_error": "In our tests on 74 crystals, none a known magnet or with a U, 83 quadrupole couplings lay typically 10% from the measured ones, but small ones can be far off, and in four salts with nearly degenerate d orbitals Fe's Mössbauer splittings were mostly 1.6 to 3 times too large."}, "notes": ["The gradients are for atoms at rest. Vzz is the tensor's principal value of largest size. A coupling is the size of eQVzz/h, for the isotope's tabulated quadrupole moment Q (Stone, IAEA, INDC(NDS)-0833, 2021). A site's number counts its element's sites in the structure's order.", "Spin–orbit coupling is left out, which can move the gradients at and beside Pu. In our tests it moved some heavy elements' by next to nothing, and Bi's in Bi₂Se₃ by over half.", "The gradients are those of the magnetic state, whose order, uneven filling of the orbitals or slight distortion can give a site a gradient or an asymmetry that the structure's symmetry forbids. Where it makes a site's atoms differ, the largest is given. An NQR line leaves out the hyperfine field of that order, which would split it.", "The remaining notes are on the crystal's structure and ground state.", "A partly filled 5f shell has several states in r²SCAN, and a calculation can end in one that is up to 0.1 eV per atom above the lowest, with another gap and another ranking of the magnetic orders. In our tests, r²SCAN's volumes for metals with moments on plutonium ran from 6% too small to 10% too large.", "The ground state's moments on plutonium are the spins alone, without the orbital moments that spin–orbit coupling brings. The real moments on plutonium, and their order, may be quite different, and in many such metals they vanish.", "DFT can miss strong correlation in the 5f bands of plutonium, so the real states at the Fermi level may be quite different.", "r²SCAN can give a metal moments that are too large, or that the real one lacks, and can choose the wrong order."], "caution": "Some of these results are doubtful; see the notes after them.", "values": {"sites": {"La": {"Vzz_1e21_V_per_m2": 8.59, "asymmetry": 0.04, "isotope": "139La", "quadrupole_coupling_size_MHz": 42.8, "highest_NQR_line_MHz": 9.16}, "Pu": {"Vzz_1e21_V_per_m2": null}, "Pd": {"Vzz_1e21_V_per_m2": null}, "As1": {"Vzz_1e21_V_per_m2": 3.27, "asymmetry": 0.03, "Vzz_axis": "along c", "isotope": "75As", "quadrupole_coupling_size_MHz": 24.6, "highest_NQR_line_MHz": 12.3}, "As2": {"Vzz_1e21_V_per_m2": 1.09, "asymmetry": 0.49, "Vzz_axis": "along c", "isotope": "75As", "quadrupole_coupling_size_MHz": 8.22, "highest_NQR_line_MHz": 4.28}, "O": {"Vzz_1e21_V_per_m2": -1.48, "asymmetry": 0.7, "isotope": "17O", "quadrupole_coupling_size_MHz": 0.914, "highest_NQR_line_MHz": 0.254}}}, "structure": {"cell": {"a": 4.153, "c": 8.314}, "sites": [["La", "1a", 0, 0, 0], ["Pu", "1b", 0.5, 0.5, 0.2795], ["Pd", "2c", 0.5, 0, 0.6266], ["As", "1a", 0, 0, 0.4608], ["As", "1b", 0.5, 0.5, 0.7924], ["O", "2c", 0.5, 0, 0.1412]], "relaxed_in": "r²SCAN", "starting_structure": "a calculated one from the Open Quantum Materials Database"}, "ground_state": {"method": "r²SCAN", "program": "dft", "energy_above_hull_meV_per_atom": 38, "magnetic_order": "antiferromagnetic", "kind_of_order_is_decided_in_this_method": false}, "notes_on_the_results": {"notes": ["In 10²¹ V/m², Vzz comes out as +48.3 (asymmetry 0.06) at Pu. That isn't given as a value, since the f shell may be partly filled, and this calculation can't be relied on for which of its orbitals are filled.", "In 10²¹ V/m², Vzz comes out as +4.49 (asymmetry 0.52) at Pd. That isn't given as a value, since it's what is left of large parts that cancel, on which our codes have disagreed.", "At As1, a coarser mesh of k-points changes the gradient by 9%.", "At As2, a coarser mesh of k-points changes the gradient by 24%.", "By Löwdin's projections, As1's p orbital along the axis of Vzz holds 1.13 electrons, and the two across it 1.21 each on average; As2's p orbital along the axis of Vzz holds 1.20 electrons, and the two across it 1.25 each on average. These counts move charge from anions to cations, so they compare only between sites with like neighbours, and to about 0.03 electron. In our tests an imbalance of under 0.2 electron followed the gradient poorly.", "At La and O, a coarser mesh of k-points may change the gradient by up to a quarter, or by 0.04 × 10²¹ V/m² where it is small.", "The remaining notes are on the crystal's structure and ground state.", "The magnetic order is undecided, since the lowest states are too close to rank with confidence.", "Spin–orbit coupling takes the ground state's density of states at the Fermi level from 0.62 to 0.49 per eV per atom."]}, "run_times": {"this_property": ["r²SCAN single point with electric field gradients, 2 runs (16 atoms, spin-polarised): 1.9 min (300 k-points) and 3.6 min (648 k-points) on 16 vCPUs (Intel Xeon).", "r²SCAN single point (16 atoms, 300 k-points, spin-polarised): 2.5 min on 16 vCPUs (Intel Xeon).", "Together these used 2.1 vCPU-hours."]}}